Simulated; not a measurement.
{"formula": "YAg2", "space_group": "Imma", "property": "optical response and colour of a metal", "method": {"name": "r²SCAN", "program": "dft", "known_error": "In our tests on 21 metals, its reflectance near 633 nm missed the measured one by 4 percentage points in the median, but by 19 to 28 in copper, TiN and AuAl₂, and in an earlier test by 38 in VN."}, "notes": ["The spectrum is that of independent particles, without local fields or spin–orbit coupling. The free electrons' damping isn't calculated, but taken as 0.1 eV. The transitions between bands are smeared by 0.1 eV, and their lifetimes, which would smooth peaks and dips, are left out.", "A reflectance is a flat surface's at normal incidence, and the colour is that of its mirror reflection in daylight. They and ε are means over polarisations. The film is free-standing and has that mean ε, and the sunlight is AM1.5G. The sphere is far smaller than the wavelength, and a value for a range is a mean over photon energy.", "r²SCAN puts the filled d bands of Ag too high, so any transitions from them begin too low, in a true metal by some tenths of an eV.", "The lowest plasmon is taken as the first energy at which ε₁ rises through zero with an ε₂ under 2, or under 5 if that zero is sharp. The strongest peak of energy loss can lie far higher. Over 8 eV ε₁ often grazes zero, so the plasmon can be many eV wide, and another zero could have counted. Its energy hasn't been tested against measurement."], "caution": "The crystal's structure or ground state is in some doubt; see the notes after the results.", "values": {"unscreened_plasma_energy_of_free_electrons_eV": 4.32, "least_unscreened_plasma_energy_over_polarisations_eV": 3.5, "polarisation_of_plasmon_and_onset": "along a", "lowest_plasmon_eV": 10.04, "interband_onset_eV": null, "reflectance_percent": {"450 nm": 51, "550 nm": 63, "633 nm": 73, "650 nm": 74}, "permittivity_at_633_nm": {"ε1": -12, "ε2": 9.1}, "interband_ε2": {"0.5 eV": 87, "0.75 eV": 57, "1 eV": 40, "1.25 eV": 30, "1.5 eV": 22, "2 eV": 8.4, "3 eV": 5.9, "5 eV": 5.9}, "plasmonic_quality_−ε1/ε2_at_633_nm": 1.3, "colour_CIELAB": {"L*": 84, "a*": 4, "b*": 12, "C*": 13}, "sunlight_absorbed_by_an_opaque_piece_percent": 31, "daylight_through_a_10_nm_film_percent": 44, "width_of_hyperbolic_range_eV": 0.0, "absorption_of_a_small_sphere_in_water_um2_per_um3": {"400 to 700 nm": 33, "700 to 1350 nm": 3.8}, "mean_interband_ε2_from_800_to_2500_nm": 44}, "structure": {"cell": {"a": 4.722, "b": 6.952, "c": 8.014}, "sites": [["Y", "4e", 0, 0.25, 0.0409], ["Ag", "8h", 0, 0.0409, 0.6656]], "relaxed_in": "r²SCAN", "starting_structure": "a calculated one from the Alexandria database"}, "ground_state": {"method": "r²SCAN", "program": "dft", "energy_above_hull_meV_per_atom": 45, "magnetic_order": "none"}, "notes_on_the_results": {"notes": ["The free electrons' plasma energy is 4.32 eV (5.3 along a, 4.0 along b and 3.5 along c). The plasmon is given for light polarised along a, where the crystal conducts best. That polarisation's ε₁ first rises through zero at 3.42 eV, but with an ε₂ of 5.2 that is too damped to count as a plasmon. The lowest zero that is sharp, or has little loss, is the plasmon at 10.04 eV.", "Up to 8 eV, the mean ε₂ of the transitions between bands has a local peak of 6.4 at 5.4 eV. For light polarised along a, the ε₂ of the transitions between bands is already over 1 at 0.3 eV, the lowest energy that is looked at, so no onset is given. A clear window, in which it stays under 1 just above the plasmon, is looked for only where the plasmon lies under 5 eV.", "At 633 nm, depending on the polarisation, it reflects 73% along a, 71% along b and 76% along c, a contrast of 4 points by the unrounded values.", "Between 0.5 and 5 eV, a small sphere of it in water absorbs with its most prominent peak at 3.76 eV, where its cross-section for each volume is 66 μm² per μm³ and ε is −1.1 + 4.2i for the polarisation that absorbs most. The sphere's plasmon needs ε₁ near −3.5 and a small ε₂.", "From 3.82 eV to 4.73 eV, ε₁ is negative for one polarisation and positive for another, and that is the widest of several such stretches. But to count as hyperbolic it has to be larger in size than ε₂ in both, and no such range is 0.05 eV wide. Within that stretch it comes nearest at 4.06 eV, where ε is 1.2 + 4.2i along a, −1.4 + 4.7i along b and 0.60 + 3.9i along c.", "The remaining notes are on the crystal's structure and ground state.", "The crystal lies 45 meV per atom above another structure of this formula, one from the Materials Project in space group I4/mmm."]}, "run_times": {"this_property": ["r²SCAN single point with independent-particle optics (6 atoms, 500 k-points, 250-point k-mesh for the optics, 99 bands, k·p interpolation between the k-points): 82 s on 4 vCPUs (Intel Xeon)."]}}